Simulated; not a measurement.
{"title": "A matched pair for the selective deposition of HfO₂: Hf(OtBu)₄, with no inhibitor, on oxidised Mo and on HfO₂", "precursor": "Hf(OtBu)₄ [tetrakis(tert-butoxo)hafnium]", "series": ["Selective deposition: Hf(OtBu)₄ [tetrakis(tert-butoxo)hafnium], with no inhibitor, on two surfaces. The first is each member in turn, and the second is amorphous HfO₂ with 6.7 OH per nm²"], "method": "Plane-wave PAW DFT, on periodic slabs. Learned potentials quenched any glass and proposed the poses and paths, and r²SCAN+rVV10 refined the lowest, so it gives the structures, bond lengths and charges. The other functionals' energies are single points on those structures, with hybrids only where the slab has a gap. A lower pose or path may exist, and only a few sorts of first reaction were searched.", "known_errors": "Such calculations failed our test of whether they predict a measured selectivity. A kinetic rule, which we fixed beforehand, turned their energies into a call of growth on one surface, on the other, or with no selectivity. It was right for 22 of 50 published cases (44%), where always saying “no selectivity” is right for 25. Of the 25 selective cases it got 6 and had 3 backwards, and it called 9 of the other 25 selective. Where all the functionals agreed it was right for 19 of 38. On 24 further cases it got 11, as does that same guess. This tests the slabs, the energies and that rule together, and says nothing of any one energy's accuracy. The simpler comparisons of rates that are given here weren't tested themselves, and neither they nor the methods' agreement should be read as a forecast of whether or where a film grows. Each surface is one small, ideal patch, which is taken to stay as it is. A rate is that of the most reactive site that was found, however scarce, so a face with few such sites can seem as reactive as one with many. Steps, grain boundaries, dirt, later reactions, the precursor's decomposition in the gas and the growth of nuclei are left out, so a ratio of first steps' rates isn't a film's selectivity. This method's transition states missed our check against measurements: r²SCAN+rVV10 put 18 of 19, mostly of small molecules on silicon and metals, lower against the gas than experiments do, and was off by 0.38 eV on average (76% of their mean size, or 3.7 decades in a rate at 250 °C), and rev-vdW-DF2 by 0.30 eV (59%). A second check judged r²SCAN+rVV10's mean errors by pass marks that we fixed beforehand. Its measurements are mostly of small molecules, and its desorptions mostly of weakly bound ones, near 200 K. The 55 free-energy barriers to desorption from metals were 22% off, mostly too high, which passes, but is no better than guessing one value for all (rev-vdW-DF2 was 30% off, mostly too low, and misses). Without Au and Ag r²SCAN+rVV10's error is 32%, which would miss. The 31 on bare oxides and graphite were 18% off, which passes (rev-vdW-DF2 was 29% off, and misses). The 20 prefactors of desorption were 1.5 decades off, mostly too high, which only just passes, but is no better than guessing one value for all. The 16 free-energy barriers to a first reaction on metals were 26% off, mostly too low, which misses (rev-vdW-DF2 was 26% off, mostly too low, and misses). The 14 free-energy barriers to a layer's decomposition on metals were 51% off, mostly too high, which misses, and is no better than guessing one value for all (rev-vdW-DF2 was 50% off, and misses). The worst was four times too high, in a perfect layer that left its fragments no free site, and 3 more layers gave no value. The 10 chances that a precursor reacts at a collision were 4.2 decades off, too high in 8, which misses, and is no better than guessing one value for all (rev-vdW-DF2 was 4.0 decades off, too high in 8, and misses). About half of those references are our estimates from the dose that saturates a face, whereas the calculation is for its best site. The 12 chances that H₂ or CH₄ reacts at a collision with a metal were 1.6 decades off, too high in 12, which passes (rev-vdW-DF2 was 1.0 decades off, too high in 10, and passes). The 43 full layers' densities were 27% off, which misses. On metals the outcome was right for 42 of 43 molecules that react on heating, and 18 of 27 that leave whole, which misses. Another 5 of its slowest cases hadn't ended. No rate was checked for a precursor of Mo, Ru or Hf, on a native oxide, or for any precursor on a layer.", "definitions": "Energies are electronic ones, in eV, with no zero-point term. A binding energy, a top and a reaction energy count from the surface and the molecule apart, and are negative where they lie lower. A reaction's top is its highest saddle, or what stands in for one, and its products may lie higher still. Its barrier is that top above the whole molecule's bound state, as it's given. No barrier was searched between that state and the gas or a path's start, so the desorption barrier is taken as the binding's size. A reaction's values are those of the site where its path was followed, and its product may lie lower at another. A table of the fastest reaction's rates takes each method's own fastest at each temperature. A star marks what is bound to the surface, and ·H a molecule or ligand that has taken up a hydrogen.", "rates": {"about": "Rates are by transition-state theory, from each named method's energies on r²SCAN+rVV10's structures, with a value for each temperature. The spread is the range of the methods' logarithms. rev-vdW-DF2 and optB88-vdW are close kin, so their agreement shows little. Gases are ideal, with their translation, rigid rotation, symmetry number and spin. Calculated vibrations are r²SCAN+rVV10's harmonic ones, of the whole molecule and of the surface's light atoms that it engages. A small imaginary one counts as real, and any under 50 cm⁻¹ is raised to that. Estimated vibrations come from a rule of ours, which turns a gas's rigid motions into soft vibrations and is fitted to calculated ones, so their prefactors are only typical ones. On 919 calculated states, most of them outside that fit, it misses the free energy's thermal part by 12% on average (about 13-fold in a rate at 280 °C), and by far more with bulky ligands, so it's shifted to match a like calculated state where there is one. Every site is taken to cover 0.2 nm², to match the calculated one, to ignore its neighbours and to trap each molecule that strikes it while it's empty. Desorption follows from that by detailed balance. “At once” marks a constant over kT/h, about 10¹³ s⁻¹, where this theory fails and no spread is given. A reaction's rate is how fast an unreacted site is converted for good, if that were its only reaction. A product can fall back until its by-product leaves, or until a further step uses it up, which is assumed to take a second. Only the time that a site spends unreacted is counted, so a rate can exceed that step's. A reaction with no barrier, whose product lies below the bound molecule, is taken straight from the gas, with no wait as that molecule, so its rate is an upper limit. The rate includes the wait for a molecule, so it can't exceed the collisions, and methods that all reach that limit may still differ on the barrier. Tunnelling, other conformers and a weakly bound molecule's free gliding are left out, so the spread isn't the whole error. These are single steps on an ideal face, and not rates of growth.", "celsius": [150, 250, 350], "pressures_Pa": {"precursor": 10}}, "surfaces": {"oxidised Mo": {"is": "amorphous MoO₃ with 4.1 OH per nm² (a model of molybdenum's native oxide)", "note": "This is one patch of 1.5 nm² of one glass, whose sites differ from each other and from other patches'. It has a hollow about 5 Å deep. All of its Mo is Mo(VI), where a real native oxide has lower oxides and the metal beneath it, which can take or give electrons.", "slab's_band_edges_from_the_vacuum_eV": {"r²SCAN+rVV10": {"highest_filled": -8.36, "lowest_empty": -6.07}, "HSE06-D3(BJ)": {"highest_filled": -9.15, "lowest_empty": -5.84}}}, "HfO₂": {"is": "amorphous HfO₂ with 6.7 OH per nm²", "note": "This is one patch of 1.2 nm² of one glass, whose sites differ from each other and from other patches'.", "slab's_band_edges_from_the_vacuum_eV": {"r²SCAN+rVV10": {"highest_filled": -5.68, "lowest_empty": -1.39}, "HSE06-D3(BJ)": {"highest_filled": -6.37, "lowest_empty": -1.07}}}}, "precursor_on_the_clean_surfaces": {"oxidised Mo": {"cell": "1.46 nm², 105 atoms before the gas, 1×1 k-points and 540 eV", "doubts": ["Some of these results are doubtful; see the notes after them."], "whole_molecule": {"held_by": "1 bond between its O and the face's Mo and 2 bonds between its Hf and the face's O", "shortest_distances_Å": {"its O to the face's Mo": 2.04, "its Hf to the face's O": 2.21}, "its_most_stretched_bond": "Hf–O, by 23%", "bader_charge_of_the_bound_molecule_e": 0.27, "binding_energy_eV": {"r²SCAN+rVV10": -1.87, "rev-vdW-DF2": -1.55, "optB88-vdW": -2.18, "HSE06-D3(BJ)": -1.7, "spread": "0.63 eV (34%)"}, "vibrations": "calculated", "desorption": {"log10_prefactor_per_second_at_250_C": 22.1, "log10_rate_constant_per_second": {"r²SCAN+rVV10": [1.3, 5.3, 8.0], "rev-vdW-DF2": [5.1, 8.3, 10.5], "optB88-vdW": [-2.4, 2.3, 5.5], "HSE06-D3(BJ)": [3.3, 6.9, 9.3], "spread": [7.5, 6.0, 5.0]}}}, "fastest_reaction_by_r²SCAN+rVV10_at_250_C": {"equation": "O–H* + Hf(OtBu)₄ → O–Hf(OtBu)₃* + tBuOH", "doubts": ["Some of these results are doubtful; see the notes after them."], "sort": "exchange of its OtBu with the face's O–H", "reaction_energy_with_the_by_product_in_the_gas_eV": {"r²SCAN+rVV10": -1.26, "rev-vdW-DF2": -0.98, "optB88-vdW": -1.36, "HSE06-D3(BJ)": -1.26, "spread": "0.38 eV (30%)"}, "desorption_barrier_of_the_by_product_eV": {"r²SCAN+rVV10": 0.7, "rev-vdW-DF2": 0.68, "optB88-vdW": 0.83, "HSE06-D3(BJ)": 0.63, "spread": "0.20 eV (29%)"}, "vibrations": "calculated and estimated", "notes_on_the_results": {"doubts": ["No barrier was found on the path to its product, so its rate is an upper limit."]}}, "log10_rate_of_the_fastest_reaction_per_site_per_second": {"r²SCAN+rVV10": [4.1, 4.0, 4.0], "rev-vdW-DF2": [4.1, 4.0, 3.8], "optB88-vdW": [4.1, 4.0, 4.0], "HSE06-D3(BJ)": [4.1, 4.0, 4.0], "spread": [0.0, 0.0, 0.2]}, "other_reactions": [{"equation": "Hf(OtBu)₄ → HfC₁₆H₃₆O₄(H)*, with what it took from the face in brackets", "doubts": ["Some of these results are doubtful; see the notes after them."], "r²SCAN+rVV10": {"reaction_energy_eV": -2.27}, "notes_on_the_results": {"doubts": ["No barrier was found.", "At 250 °C its product mostly falls back.", "Its reaction energy is that of a lower form of the product, to which no way was calculated."]}}, {"equation": "Hf(OtBu)₄ → Hf(OtBu)₃* + OtBu*", "no_result": "DFT followed it, but its top, its product or its rate was unsound, so its values are left out. As calculated it wasn't clearly faster than those that are given, though it might be."}], "notes_on_the_results": {"doubts": ["The bound molecule comes within 3.0 Å of its periodic image, so its energy includes that contact.", "The face has rearranged under the bound molecule, in that 1 of its Mo–O bonds parted. The binding includes that, and no barrier to it was searched for.", "The bound molecule has a bond far longer than in the gas (Hf–O, by 23%), so it's only loosely called whole.", "D3's coefficients for Mo switch near these structures, by a step of about 0.18 eV for each such atom, so HSE06-D3(BJ)'s values are less sure."]}}, "HfO₂": {"cell": "2.39 nm², 210 atoms before the gas, 1×1 k-points and 540 eV", "whole_molecule": {"held_by": "2 bonds between its Hf and the face's O, 1 bond between its O and the face's Hf and 3 hydrogen bonds between its O and the face's H", "shortest_distances_Å": {"its Hf to the face's O": 2.16, "its O to the face's Hf": 2.27, "its O to the face's H": 1.61}, "its_most_stretched_bond": "Hf–O, by 17%", "bader_charge_of_the_bound_molecule_e": 0.02, "binding_energy_eV": {"r²SCAN+rVV10": -2.5, "rev-vdW-DF2": -1.85, "optB88-vdW": -2.44, "HSE06-D3(BJ)": -2.52, "ωB97M-V": -2.71, "spread": "0.86 eV (34%)"}, "vibrations": "calculated", "desorption": {"log10_prefactor_per_second_at_250_C": 25.4, "log10_rate_constant_per_second": {"r²SCAN+rVV10": [-3.1, 2.4, 6.1], "rev-vdW-DF2": [4.8, 8.7, 11.4], "optB88-vdW": [-2.4, 3.0, 6.5], "HSE06-D3(BJ)": [-3.2, 2.3, 6.0], "ωB97M-V": [-5.5, 0.4, 4.4], "spread": [10.3, 8.3, 7.0]}}}, "fastest_reaction_by_r²SCAN+rVV10_at_250_C": {"equation": "O–H* + Hf(OtBu)₄ → O–Hf(OtBu)₃* + tBuOH", "sort": "exchange of its OtBu with the face's O–H", "lengths_at_its_top_Å": {"O–H, parting": 1.21, "H–O, forming": 1.22, "Hf–O, forming": 2.18}, "barrier_eV": {"r²SCAN+rVV10": 0.43, "rev-vdW-DF2": 0.34, "optB88-vdW": 0.39, "HSE06-D3(BJ)": 0.38, "ωB97M-V": 0.58, "spread": "0.24 eV (56%)"}, "top_eV": {"r²SCAN+rVV10": -2.08, "rev-vdW-DF2": -1.5, "optB88-vdW": -2.05, "HSE06-D3(BJ)": -2.13, "ωB97M-V": -2.12, "spread": "0.63 eV (30%)"}, "reaction_energy_with_the_by_product_in_the_gas_eV": {"r²SCAN+rVV10": -1.41, "rev-vdW-DF2": -1.07, "optB88-vdW": -1.36, "HSE06-D3(BJ)": -1.52, "ωB97M-V": -1.38, "spread": "0.45 eV (32%)"}, "desorption_barrier_of_the_by_product_eV": {"r²SCAN+rVV10": 0.82, "rev-vdW-DF2": 0.6, "optB88-vdW": 0.87, "HSE06-D3(BJ)": 0.81, "ωB97M-V": 0.93, "spread": "0.33 eV (40%)"}, "vibrations": "calculated", "log10_prefactor_per_second_at_250_C": 13.3, "notes_on_the_results": {"doubts": ["A neighbouring proton served, and at the path's end its group hasn't got the reacting group's own in return."]}}, "log10_rate_of_the_fastest_reaction_per_site_per_second": {"r²SCAN+rVV10": [4.1, 4.0, 4.0], "rev-vdW-DF2": [4.1, 4.0, 3.7], "optB88-vdW": [4.1, 4.0, 4.0], "HSE06-D3(BJ)": [4.1, 4.0, 4.0], "ωB97M-V": [4.1, 4.0, 4.0], "spread": [0.0, 0.0, 0.3]}, "other_reactions": [{"equation": "Hf(OtBu)₄ → Hf(OtBu)₃* + OtBu*", "doubts": ["Its top is the highest structure on the lowest way through all that DFT's search calculated, and may be no true saddle.", "Some of these results are doubtful; see the notes after them."], "r²SCAN+rVV10": {"top_eV": -1.57, "reaction_energy_eV": -1.97}, "notes_on_the_results": {"doubts": ["At 250 °C its product mostly falls back.", "Its reaction energy is that of a lower form of the product, to which no way was calculated."]}}]}}, "comparison": {"about": "These are calculated steps on ideal slabs, and no forecast of whether or where a film grows, even where the methods agree. A rule that we built on such steps called 22 of 50 published cases of selective deposition rightly (44%), where always saying “no selectivity” gets 25. What follows comes from the same states as the rates above. The precursor's uptake is how often an empty site gains it for at least a second. Where the bound molecule stays that long, every collision is assumed to count, less any that a calculated saddle before that state turns back. Otherwise it's the collisions times the chance of its likeliest reaction that leaves its central atom there. It has a range where a product can fall back or carry that atom off, or where the whole molecule, if it ignored its neighbours, would fill most sites but leaves within a second, as the further step that uses that state up takes a second or no time. Where r²SCAN+rVV10 has a by-product leave within that second, its calculated exit is the further step, and gives no range.", "log10_of_the_precursor's_uptake_on_oxidised Mo_over_that_on_HfO₂": {"r²SCAN+rVV10": [0.0, 0.0, 0.0], "rev-vdW-DF2": [0.0, 0.0, 0.1], "optB88-vdW": [0.0, 0.0, 0.0], "HSE06-D3(BJ)": [0.0, 0.0, 0.0], "spread": [0.0, 0.0, 0.1]}, "at_250_C": "By r²SCAN+rVV10, on oxidised Mo the precursor is taken up by reacting (O–H* + Hf(OtBu)₄ → O–Hf(OtBu)₃* + tBuOH), at about 10^4 s⁻¹. On oxidised Mo DFT didn't search for a barrier on the way to that path's start, so the rate may be too high. On HfO₂ the precursor is taken up by reacting (O–H* + Hf(OtBu)₄ → O–Hf(OtBu)₃* + tBuOH), at about 10^4 s⁻¹. Its calculated uptake is within tenfold on the two by all 4 methods. It's over 1 s⁻¹ on both by all 4 methods."}, "run_times": {"about": "Measured hours of all the calculations that this pair draws on, most of which other records share. A card is a GPU.", "programs": ["dft", "dft", "PET-MAD-S 1.6.0", "dft-python", "simple-dftd3 1.7"], "r²SCAN+rVV10": {"core_hours": 1380.18}, "rev-vdW-DF2": {"core_hours": 25.56}, "optB88-vdW": {"core_hours": 24.55}, "HSE06-D3(BJ)": {"core_hours": 45.2, "card_hours": 0.18}, "ωB97M-V": {"core_hours": 55.88, "card_hours": 0.57}, "searches, and other runs": {"core_hours": 555.59, "card_hours": 0.2}}}